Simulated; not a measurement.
{"formula": "Cs3AlF6", "space_group": "R-3", "property": "spin–orbit splittings at the band edges", "method": {"name": "r²SCAN with spin–orbit coupling", "program": "dft", "known_error": "In our tests on 11 semiconductors with no atom heavier than tellurium, r²SCAN's split-off energies were typically 5% under the measured ones (in Carrier and Wei, arXiv:cond-mat/0403409), while its gaps are usually too narrow, and its spin splittings have had only one test against measurement (Sakano et al., arXiv:1205.3005)."}, "notes": ["The bands, and so the gap, were made self-consistent with spin–orbit coupling, with no atom moved.", "The crystal has an inversion, which with time reversal keeps every level twofold, so no band's spins are split.", "Coordinates of k are in the reciprocal axes of the conventional cell.", "The remaining notes are on the crystal's structure and ground state.", "The gap of a halide in r²SCAN is typically 25 to 35% too narrow, by our tests."], "values": {"r²SCAN_gap_without_the_coupling_eV": 7.38, "r²SCAN_gap_with_the_coupling_eV": 7.37, "valence_top_at": "zone-boundary point k = (0.5, 0, 0.5)", "conduction_bottom_at": "Γ", "valence_spin_splitting_meV": 0, "valence_spin_splitting_coefficient_α_eV_Å": 0, "conduction_spin_splitting_meV": 0, "conduction_spin_splitting_coefficient_α_eV_Å": 0}, "structure": {"cell": {"a": 6.594, "c": 15.84}, "sites": [["Cs", "3a", 0, 0, 0], ["Cs", "6c", 0, 0, 0.2517], ["Al", "3b", 0, 0, 0.5], ["F", "18f", 0.0758, 0.504, 0.233]], "relaxed_in": "r²SCAN", "starting_structure": "a calculated one from the Open Quantum Materials Database"}, "ground_state": {"method": "r²SCAN", "program": "dft", "energy_above_hull_meV_per_atom": 8, "magnetic_order": "none"}, "notes_on_the_results": {"notes": ["Without the coupling, the valence edge at the zone-boundary point k = (0.5, 0, 0.5) has three levels within 69 meV. With it, the second pair of levels there lies 42 meV lower than the first, and the third 85 meV lower. The closest fit to one threefold level has a split-off energy of 39 meV. That doesn't count as a value, since unrelated levels can fit so small an energy by chance.", "Without the coupling, the conduction edge isn't a threefold level that lies clear of the other bands, so it gets no split-off energy.", "The remaining notes are on the crystal's structure and ground state.", "The crystal lies 8 meV per atom above another structure of this formula, one built by analogy with a form of K₃AlF₆, in space group I4/m."]}, "run_times": {"this_property": ["r²SCAN+SOC single point with band energies (10 atoms, 4×4×4 k-mesh, with a search for the band edges over many further k-points): 6 s on 16 vCPUs (AMD EPYC)."]}}